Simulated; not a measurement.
{"formula": "VPt5P", "space_group": "P4/mmm", "property": "optical response and colour of a metal", "method": {"name": "r²SCAN", "program": "dft", "known_error": "In our tests on 21 metals, its reflectance near 633 nm missed the measured one by 4 percentage points in the median, but by 19 to 28 in copper, TiN and AuAl₂, and in an earlier test by 38 in VN."}, "notes": ["The spectrum is that of independent particles, without local fields or spin–orbit coupling. The free electrons' damping isn't calculated, but taken as 0.1 eV. The transitions between bands are smeared by 0.1 eV, and their lifetimes, which would smooth peaks and dips, are left out.", "A reflectance is a flat surface's at normal incidence, and the colour is that of its mirror reflection in daylight. They and ε are means over polarisations. The film is free-standing and has that mean ε, and the sunlight is AM1.5G. The sphere is far smaller than the wavelength, and a value for a range is a mean over photon energy.", "These are the figures of the magnetic order that is given, and can change much with that order. The plasma energy and colour can be far off if the moments are false.", "The lowest plasmon is taken as the first energy at which ε₁ rises through zero with an ε₂ under 2, or under 5 if that zero is sharp. The strongest peak of energy loss can lie far higher. Over 8 eV ε₁ often grazes zero, so the plasmon can be many eV wide, and another zero could have counted. Its energy hasn't been tested against measurement.", "The remaining notes are on the crystal's structure and ground state.", "r²SCAN can give a metal moments that are too large, or that the real one lacks, and can choose the wrong order."], "values": {"unscreened_plasma_energy_of_free_electrons_eV": 3.41, "least_unscreened_plasma_energy_over_polarisations_eV": 3.09, "polarisation_of_plasmon_and_onset": "across c", "lowest_plasmon_eV": 22.45, "interband_onset_eV": null, "reflectance_percent": {"450 nm": 61, "550 nm": 57, "633 nm": 56, "650 nm": 56}, "permittivity_at_633_nm": {"ε1": 11, "ε2": 30}, "interband_ε2": {"0.5 eV": 31, "0.75 eV": 23, "1 eV": 25, "1.25 eV": 30, "1.5 eV": 34, "2 eV": 31, "3 eV": 22, "5 eV": 9.2}, "colour_CIELAB": {"L*": 80, "a*": 1, "b*": -3, "C*": 3}, "sunlight_absorbed_by_an_opaque_piece_percent": 43, "daylight_through_a_10_nm_film_percent": 14, "width_of_hyperbolic_range_eV": 0.0, "absorption_of_a_small_sphere_in_water_um2_per_um3": {"400 to 700 nm": 8.8, "700 to 1350 nm": 3.2}, "mean_interband_ε2_from_800_to_2500_nm": 28}, "structure": {"cell": {"a": 3.919, "c": 6.876}, "sites": [["V", "1a", 0, 0, 0], ["Pt", "1c", 0.5, 0.5, 0], ["Pt", "4i", 0, 0.5, 0.2886], ["P", "1d", 0.5, 0.5, 0.5]], "relaxed_in": "r²SCAN", "starting_structure": "a calculated one from the Alexandria database"}, "ground_state": {"method": "r²SCAN", "program": "dft", "energy_above_hull_meV_per_atom": 0, "magnetic_order": "ferromagnetic"}, "notes_on_the_results": {"notes": ["The free electrons' plasma energy is 3.41 eV (3.6 across c and 3.1 along c). The plasmon is given for light polarised across c, where the crystal conducts best. That polarisation's ε₁ first rises through zero at 0.71 eV, but with an ε₂ of 26 that is too damped to count as a plasmon. The lowest zero that is sharp, or has little loss, is the plasmon at 22.45 eV.", "Up to 8 eV, the mean ε₂ of the transitions between bands has a local peak of 34 at 1.5 eV. For light polarised across c, the ε₂ of the transitions between bands is already over 1 at 0.3 eV, the lowest energy that is looked at, so no onset is given. A clear window, in which it stays under 1 just above the plasmon, is looked for only where the plasmon lies under 5 eV.", "The absorption of a small sphere of it in water has no strong, clear peak between 0.5 and 5 eV, but rises to 57 μm² per μm³ by 5 eV. The sphere's plasmon needs ε₁ near −3.5 and a small ε₂.", "From 0.52 eV to 0.71 eV, ε₁ is negative for one polarisation and positive for another. But to count as hyperbolic it has to be larger in size than ε₂ in both, and no such range is 0.05 eV wide. Within that stretch it comes nearest at 0.60 eV, where ε is −13 + 33i across c and 12 + 30i along c."]}, "run_times": {"this_property": ["r²SCAN single point with independent-particle optics (7 atoms, 968 k-points, 484-point k-mesh for the optics, 120 bands, k·p interpolation between the k-points, spin-polarised): 2.0 min on 4 vCPUs (AMD EPYC)."]}}